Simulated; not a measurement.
{"material": "HfO2 with Y on 9.38% of the cation sites and V on 9.38% of the cation sites, stress-free", "series": ["Fluorite oxides with 3 Y on cation sites and 3 V on cation sites, in a cell of 32 formula units, stress-free: the host changes", "HfO2 with 3 X on cation sites and 3 V on cation sites, in a cell of 32 formula units, stress-free: the element X changes", "HfO2 with n Y on cation sites and n V on cation sites, in a cell of 32 formula units, stress-free: the number n changes"], "method": "Plane-wave PAW DFT in our DFT code, with static nuclei, in a neutral periodic cell of 32 formula units, Hf26Y3V3O64. Structures were searched with the learned potential PET-MAD, which also proposed the steps, and relaxed on r²SCAN+rVV10's forces at the k-point (¼, ¼, ¼). Values in r²SCAN, PBEsol and LDA are each relaxed again in that functional, on its own lattice, and HSE06's are single points on the r²SCAN+rVV10 structures. Energies, gaps and charges are taken on four k-points that include Γ, after a search for lower electronic states, which also tries spin in the main method, and in the others if the gap is narrow. A gap is between the last filled and the first empty level there, a defect's included. The smooth cutoff is centred at 570 eV, or 510 eV in HSE06. The cell's edges are free and its angles held, but for the monoclinic phase's own. The polar phase's long axis is a, its polar and spacer layers alternate along b, and its polar axis is c. Space groups are those of the pure oxides. Each phase was tested for a plateau by relaxing its atoms further, towards 0.001 eV/Å, and then its cell if they moved, and any fall of over 0.5 meV per formula unit was kept. The cations are in one fixed quasi-random arrangement. Coordinations are Hoppe's effective ones, with their weighted bond lengths. The search for the tetragonal phase leans against forms in which Hf and Zr lose their eighth bond, and of two searches for a sevenfold phase, one that keeps it whole is preferred to one that half collapses. Two cells' levels are lined up by the mean electrostatic potential at their O atoms. There is no vibrational, surface or interface energy.", "known_errors": ["The checks against measurements give mean differences, for r²SCAN+rVV10 unless another method is named. Our marks were set beforehand. A value's is in brackets, and changes between compositions or stresses have to be within 50% of their size, with 80% going the right way.", "The polar phase's lattice constants, against measured ones of HfO2 with Ce, Y or Zr and of ZrO2: 0.6% off on 16 values (mark 1%). This met our marks.", "The HSE06 gap, against a film of Hf0.5Zr0.5O2: 6% too high on 1 value (mark 10%). This met our marks.", "The tetragonal phase's energy over the monoclinic's at 0 K, against the heats of that change in hot HfO2 and ZrO2: 28% too high on 2 values (mark 30%); the change is 98% off. This missed our marks.", "Whether the dopants with which one lab found a high remanent polarisation (Y, La, Sr, Ba, Nd, Sm and Er) favour polar over monoclinic HfO2, at 6.25%, more than those with a low one (Al, Ga, In, Mg, Co and Ni): 42 of 42 pairs go the right way. This met our marks. The order within either group wasn't tested.", "Which way HfO2's phases move with more Y, Sr, Ba, Mg or Ce, against experiment: 5 of 6 go the right way. This met our marks. The wrong one is Mg's.", "Other dopants weren't checked, nor the effects of vacancies or strain.", "VASP's r²SCAN+rVV10 differs by 6% on 23 energies (of 36 meV per formula unit on average).", "In undoped crystals, on 33 energies (of 47 meV per formula unit on average), the differences from the RPA are 6% for r²SCAN+rVV10, 33% for r²SCAN, 13% for PBEsol, 35% for LDA and 50% for HSE06.", "A doped cell's stress-free phases are searched twice, the second time harder. So a lower form may remain.", "Another quasi-random arrangement of the dopants changed 84 energies between phases by 24% on average, and 28 meV per formula unit at most."], "doubts": ["Some of these results are doubtful; see the notes after them."], "energy_over_the_polar_phase_meV_per_formula_unit": {"monoclinic (P2₁/c)": {"r²SCAN+rVV10": -14.6, "r²SCAN": -25.7, "PBEsol": -30.6, "LDA": -21.5, "HSE06": -33.1, "methods_agree_on_the_sign": "yes"}, "antipolar orthorhombic (Pbca)": {"r²SCAN+rVV10": 9.9, "r²SCAN": 24.1, "PBEsol": 9.6, "LDA": -1.4, "HSE06": 38.8, "methods_agree_on_the_sign": "too close to tell"}, "tetragonal (P4₂/nmc)": {"r²SCAN+rVV10": -19.6, "r²SCAN": -14.5, "PBEsol": -16.0, "LDA": -20.4, "HSE06": -20.5, "methods_agree_on_the_sign": "yes"}, "non-polar orthorhombic (Pbcn)": {"r²SCAN+rVV10": 35.2, "r²SCAN": 4.9, "PBEsol": 34.1, "HSE06": -10.2, "methods_agree_on_the_sign": "no among these, but there is no value in LDA"}}, "lowest_of_these": {"r²SCAN+rVV10": "tetragonal", "r²SCAN": "monoclinic", "PBEsol": "monoclinic", "LDA": "monoclinic or tetragonal (within 2 meV)", "HSE06": "monoclinic"}, "r²SCAN+rVV10_over_the_polar_phase_in_two_other_quasi_random_arrangements_searched_once_meV_per_formula_unit": ["no polar phase was found", "no polar phase was found"], "changes": {"from": "HfO2, stress-free", "the monoclinic (P2₁/c) phase's energy over the polar phase's, in meV per formula unit": {"r²SCAN+rVV10": 29.6, "r²SCAN": 36.0, "PBEsol": 30.2, "LDA": 28.1, "HSE06": 36.2, "methods_agree_on_the_sign": "yes"}, "the antipolar orthorhombic (Pbca) phase's energy over the polar phase's, in meV per formula unit": {"r²SCAN+rVV10": 29.7, "r²SCAN": 40.1, "PBEsol": 26.3, "LDA": 17.2, "HSE06": 52.2, "methods_agree_on_the_sign": "yes"}, "the tetragonal (P4₂/nmc) phase's energy over the polar phase's, in meV per formula unit": {"r²SCAN+rVV10": -100.9, "r²SCAN": -97.2, "PBEsol": -91.3, "LDA": -88.7, "HSE06": -97.7, "methods_agree_on_the_sign": "yes"}, "the non-polar orthorhombic (Pbcn) phase's energy over the polar phase's, in meV per formula unit": {"r²SCAN+rVV10": -30.7, "r²SCAN": -15.5, "PBEsol": -28.5, "HSE06": -6.1, "methods_agree_on_the_sign": "yes among these, but there is no value in LDA"}, "the polar phase's gap, in eV": {"r²SCAN+rVV10": -2.77, "r²SCAN": -2.65, "PBEsol": -2.46, "LDA": -2.65, "HSE06": -2.76, "methods_agree_on_the_sign": "yes"}, "the polar phase's last filled and first empty levels, in eV": {"HSE06": [0.02, -2.75]}}, "phases": {"polar orthorhombic (Pca2₁)": {"search": "PET-MAD relaxed 51 starts, of which 51 kept this phase, and r²SCAN+rVV10 refined 4.", "r²SCAN+rVV10": {"a_b_c_A": [5.301, 5.017, 5.068], "volume_per_cation_site_A3": 33.7, "by_element": {"Y": {"coordination": 6.6, "bond_A": 2.262, "bader_charge_e": 2.25}, "Hf": {"coordination": 6.3, "bond_A": 2.115, "bader_charge_e": 2.73}, "V": {"coordination": 4.7, "bond_A": 1.835, "bader_charge_e": 2.37}, "O": {"coordination": 3.0, "bond_A": 2.077, "bader_charge_e": -1.32}}, "mean_anion_shifts_from_fluorite_A": {"tetragonal_along_a": 0.391, "polar_along_c": 0.206, "antipolar_along_c": 0.255}, "rms_shift_from_the_pure_phase_A": 0.24}, "r²SCAN": {"a_b_c_A": [5.344, 5.03, 5.084]}, "PBEsol": {"a_b_c_A": [5.292, 5.015, 5.066]}, "LDA": {"a_b_c_A": [5.221, 4.972, 5.021]}, "gap_eV": {"r²SCAN+rVV10": 2.21, "r²SCAN": 2.33, "PBEsol": 1.92, "LDA": 1.72, "HSE06": 3.38}}, "monoclinic (P2₁/c)": {"search": "PET-MAD relaxed 51 starts, of which 51 kept this phase, and r²SCAN+rVV10 refined 2.", "r²SCAN+rVV10": {"a_b_c_A": [5.327, 5.095, 5.147], "angles_deg": [90.0, 90.0, 98.4], "volume_per_cation_site_A3": 34.55, "by_element": {"Y": {"coordination": 6.5, "bond_A": 2.24, "bader_charge_e": 2.23}, "Hf": {"coordination": 6.5, "bond_A": 2.118, "bader_charge_e": 2.72}, "V": {"coordination": 4.5, "bond_A": 1.824, "bader_charge_e": 2.37}, "O": {"coordination": 3.1, "bond_A": 2.079, "bader_charge_e": -1.32}}}, "r²SCAN": {"a_b_c_A": [5.355, 5.114, 5.151], "angles_deg": [90.0, 90.0, 98.4]}, "PBEsol": {"a_b_c_A": [5.321, 5.095, 5.15], "angles_deg": [90.0, 90.0, 98.7]}, "LDA": {"a_b_c_A": [5.254, 5.045, 5.117], "angles_deg": [90.0, 90.0, 98.8]}, "gap_eV": {"r²SCAN+rVV10": 2.15, "r²SCAN": 2.2, "PBEsol": 1.87, "LDA": 1.8, "HSE06": 3.28}, "last_filled_and_first_empty_levels'_shifts_from_the_polar_phase_eV": {"HSE06": [0.12, 0.02]}}, "antipolar orthorhombic (Pbca)": {"search": "PET-MAD relaxed 51 starts, of which 51 kept this phase, and r²SCAN+rVV10 refined 2.", "r²SCAN+rVV10": {"a_b_c_A": [5.212, 4.984, 5.05], "volume_per_cation_site_A3": 32.8, "by_element": {"Y": {"coordination": 6.8, "bond_A": 2.259, "bader_charge_e": 2.25}, "Hf": {"coordination": 6.8, "bond_A": 2.13, "bader_charge_e": 2.73}, "V": {"coordination": 5.1, "bond_A": 1.903, "bader_charge_e": 2.35}, "O": {"coordination": 3.3, "bond_A": 2.102, "bader_charge_e": -1.32}}}, "r²SCAN": {"a_b_c_A": [5.226, 5.002, 5.069]}, "PBEsol": {"a_b_c_A": [5.211, 4.984, 5.049]}, "LDA": {"a_b_c_A": [5.166, 4.94, 5.0]}, "gap_eV": {"r²SCAN+rVV10": 1.86, "r²SCAN": 1.88, "PBEsol": 1.66, "LDA": 1.64, "HSE06": 3.0}, "last_filled_and_first_empty_levels'_shifts_from_the_polar_phase_eV": {"HSE06": [0.03, -0.35]}}, "tetragonal (P4₂/nmc)": {"search": "PET-MAD relaxed 51 starts, of which 51 kept this phase, and r²SCAN+rVV10 refined 2.", "r²SCAN+rVV10": {"a_b_c_A": [5.089, 5.183, 5.063], "volume_per_cation_site_A3": 33.39, "by_element": {"Y": {"coordination": 7.5, "bond_A": 2.303, "bader_charge_e": 2.26}, "Hf": {"coordination": 6.4, "bond_A": 2.124, "bader_charge_e": 2.73}, "V": {"coordination": 4.0, "bond_A": 1.757, "bader_charge_e": 2.33}, "O": {"coordination": 2.9, "bond_A": 2.062, "bader_charge_e": -1.33}}, "rms_shift_from_the_pure_phase_A": 0.26, "share_of_Hf_and_Zr_with_eight_bonds_of_those_that_vacancies_allow": 0.77}, "r²SCAN": {"a_b_c_A": [5.102, 5.205, 5.077]}, "PBEsol": {"a_b_c_A": [5.092, 5.172, 5.062]}, "LDA": {"a_b_c_A": [5.049, 5.108, 5.018]}, "gap_eV": {"r²SCAN+rVV10": 2.39, "r²SCAN": 2.43, "PBEsol": 2.14, "LDA": 2.09, "HSE06": 3.56}, "last_filled_and_first_empty_levels'_shifts_from_the_polar_phase_eV": {"HSE06": [0.07, 0.25]}}, "non-polar orthorhombic (Pbcn)": {"search": "PET-MAD relaxed 51 starts, of which 51 kept this phase, and r²SCAN+rVV10 refined 2.", "r²SCAN+rVV10": {"a_b_c_A": [5.652, 4.919, 5.171], "volume_per_cation_site_A3": 35.94, "by_element": {"Y": {"coordination": 5.6, "bond_A": 2.222, "bader_charge_e": 2.26}, "Hf": {"coordination": 5.7, "bond_A": 2.076, "bader_charge_e": 2.73}, "V": {"coordination": 4.8, "bond_A": 1.837, "bader_charge_e": 2.39}, "O": {"coordination": 2.7, "bond_A": 2.041, "bader_charge_e": -1.33}}}, "r²SCAN": {"a_b_c_A": [5.723, 4.907, 5.202]}, "PBEsol": {"a_b_c_A": [5.666, 4.915, 5.17]}, "gap_eV": {"r²SCAN+rVV10": 2.48, "r²SCAN": 2.48, "PBEsol": 2.23, "HSE06": 3.65}, "last_filled_and_first_empty_levels'_shifts_from_the_polar_phase_eV": {"HSE06": [-0.2, 0.07]}}}, "r²SCAN+rVV10_structure_of_the_polar_phase": {"cell_A": [[10.603, 0.0, 0.0], [0.0, 10.034, 0.0], [0.0, 0.0, 10.136]], "fractional_positions": {"Y": "0.0064 0.0082 0.0089; 0.4898 0.2480 0.2550; 0.5093 0.5093 0.4994", "Hf": "0.0171 0.0023 0.5000; 0.9938 0.2468 0.2601; 0.9878 0.2416 0.7497; 0.0207 0.5071 0.0015; 0.0167 0.5008 0.4997; 0.9909 0.7443 0.2530; 0.9792 0.7382 0.7404; 0.2374 0.0133 0.2475; 0.2303 0.0049 0.7555; 0.2631 0.2404 0.9930; 0.2712 0.2327 0.5040; 0.2349 0.5111 0.7535; 0.2693 0.7426 0.0067; 0.2620 0.7415 0.4994; 0.5165 0.0187 0.9983; 0.5167 0.0016 0.4970; 0.4838 0.2415 0.7513; 0.5188 0.5199 0.9871; 0.4931 0.7551 0.2486; 0.7369 0.0170 0.2466; 0.7502 0.9932 0.7602; 0.7632 0.2535 0.9921; 0.7666 0.2294 0.5068; 0.7346 0.5071 0.7380; 0.7772 0.7490 0.9959; 0.7624 0.7313 0.4788", "V": "0.2237 0.5009 0.2637; 0.4650 0.7547 0.7579; 0.7116 0.4941 0.2502", "O": "0.1399 0.1597 0.1336; 0.1170 0.1416 0.3791; 0.1370 0.1385 0.6278; 0.1204 0.1512 0.8748; 0.0594 0.4203 0.1877; 0.1790 0.4008 0.4118; 0.0727 0.4043 0.6711; 0.1816 0.4103 0.9272; 0.1691 0.6250 0.1393; 0.1056 0.6389 0.3794; 0.1400 0.6374 0.6241; 0.1082 0.6467 0.8769; 0.0817 0.9046 0.1860; 0.1829 0.9054 0.4278; 0.0702 0.9018 0.6708; 0.1842 0.9053 0.9266; 0.3791 0.1172 0.1206; 0.3676 0.0905 0.3803; 0.3905 0.1025 0.6271; 0.3652 0.1060 0.8739; 0.3053 0.3854 0.1787; 0.4215 0.3294 0.4371; 0.3193 0.3449 0.6790; 0.4305 0.3453 0.9290; 0.4215 0.6422 0.1066; 0.3397 0.6000 0.3558; 0.3911 0.6233 0.6387; 0.3560 0.6093 0.8782; 0.3270 0.8546 0.1719; 0.4304 0.8295 0.4303; 0.3143 0.8405 0.6800; 0.4298 0.8465 0.9069; 0.6409 0.1486 0.1195; 0.6214 0.1368 0.3830; 0.6439 0.1096 0.6281; 0.6137 0.1490 0.8752; 0.5681 0.4299 0.1715; 0.6850 0.3940 0.3928; 0.5819 0.3861 0.6691; 0.6793 0.4167 0.9177; 0.6684 0.6346 0.1118; 0.6123 0.6380 0.3547; 0.6564 0.6237 0.6020; 0.5915 0.6514 0.8439; 0.5729 0.9155 0.1685; 0.6725 0.8963 0.4095; 0.5552 0.8688 0.6781; 0.6727 0.9091 0.9258; 0.8801 0.1446 0.1342; 0.8675 0.1018 0.3790; 0.8927 0.1055 0.6262; 0.8579 0.1211 0.8722; 0.8119 0.3938 0.1629; 0.9275 0.3381 0.4298; 0.8235 0.3412 0.6709; 0.9317 0.3493 0.9233; 0.9277 0.6546 0.0914; 0.8486 0.6032 0.3390; 0.8922 0.6056 0.6073; 0.8561 0.6115 0.8607; 0.8336 0.8709 0.1557; 0.9289 0.8396 0.4208; 0.8130 0.8399 0.6539; 0.9105 0.8618 0.8847"}}, "notes_on_the_results": {"doubts": ["In LDA, the Pbcn phase relaxed to a structure nearer to the polar phase. It ended 0.19 Å rms from the pure polar phase, with 0 atoms over 0.7 Å from its sites, and 14% of the way to the Pbcn phase."]}, "run_times": ["one phase's search with PET-MAD, and its r²SCAN+rVV10 relaxations in our DFT code, 20 runs (96 atoms): 222 to 863 s each on 4 vCPUs (AMD EPYC).", "tighter r²SCAN+rVV10 relaxations of the phases in our DFT code, 12 runs (96 atoms): 63 to 111 s each on 8 vCPUs (AMD EPYC 9755, Intel Xeon 6975P-C).", "r²SCAN+rVV10 single points in our DFT code, with a search for lower electronic states and Bader charges (96 atoms): 950 s on 16 vCPUs (AMD EPYC).", "the phases, bands and saddle relaxed again in r²SCAN, in our DFT code, with steps from PET-MAD (96 atoms): 3,338 s on 8 vCPUs (AMD EPYC 9755).", "tighter r²SCAN relaxations of the phases in our DFT code (96 atoms): 298 s on 8 vCPUs (AMD EPYC 9755).", "r²SCAN single points in our DFT code, with a search for lower electronic states (96 atoms): 1,259 s on 8 vCPUs (AMD EPYC 9755).", "the phases, bands and saddle relaxed again in PBEsol, in our DFT code, with steps from PET-MAD (96 atoms): 3,146 s on 8 vCPUs (AMD EPYC 9755).", "tighter PBEsol relaxations of the phases in our DFT code (96 atoms): 309 s on 8 vCPUs (AMD EPYC 9755).", "PBEsol single points in our DFT code, with a search for lower electronic states (96 atoms): 262 s on 8 vCPUs (AMD EPYC 9755).", "the phases, bands and saddle relaxed again in LDA, in our DFT code, with steps from PET-MAD (96 atoms): 3,437 s on 8 vCPUs (AMD EPYC 9755).", "tighter LDA relaxations of the phases in our DFT code (96 atoms): 175 s on 8 vCPUs (AMD EPYC 9755).", "LDA single points in our DFT code, with a search for lower electronic states (96 atoms): 274 s on 8 vCPUs (AMD EPYC 9755).", "HSE06 single points in our DFT code, with a search for lower electronic states, 3 runs (96 atoms): 81 to 101 s each on one H100.", "r²SCAN+rVV10 single points in our DFT code, with a search for lower electronic states (96 atoms): 251 s on 8 vCPUs (AMD EPYC 9755)."]}